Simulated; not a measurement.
{"formula": "CsLiSO3·2H2O", "space_group": "Cm", "property": "large polarons", "method": {"name": "r²SCAN, by Fröhlich's model and Feynman's solution of it, from the band masses, the Born charges and the vibrations at Γ", "program": "dft", "known_error": "In our tests on six simple semiconductors and halides, the electrons' coupling lay within 20% of the value that follows from measurements in five (listed by Devreese, arXiv:cond-mat/0004497) and was half of it in CuCl (whose measured phonon we took from memory), and holes, edges of d or f bands and compounds of Pb, Bi or Po weren't tested."}, "notes": ["Masses are in electron masses, at the polar phonons' energy from each band edge, and α is the Fröhlich coupling. The model leaves out short-range forces, which can trap a carrier whatever its α.", "Here k is in the reciprocal vectors of the cell that is given.", "The remaining notes are on the crystal's structure and ground state.", "The gap in r²SCAN is typically 20 to 30% too narrow, by our tests."], "caution": "Some of these results are doubtful; see the notes after them.", "values": {"electron_frohlich_coupling": 6.01, "electron_polaron_binding_meV": null, "electron_polaron_mass_m_e": null, "hole_frohlich_coupling": 11.8, "hole_polaron_binding_meV": null, "hole_polaron_mass_m_e": null, "mean_longitudinal_polar_phonon_meV": 36}, "structure": {"cell": {"a": 11.914, "b": 5.655, "c": 4.766, "beta": 108.67}, "sites": [["Cs", "2a", 0, 0, 0], ["Li", "2a", 0.3216, 0, 0.3788], ["H", "2a", 0.5413, 0, 0.4515], ["H", "2a", 0.5417, 0, 0.7859], ["H", "4b", 0.2363, 0.1347, 0.7816], ["S", "2a", 0.7405, 0, 0.2804], ["O", "2a", 0.2247, 0, 0.6454], ["O", "2a", 0.4903, 0, 0.5781], ["O", "2a", 0.6044, 0, 0.1691], ["O", "4b", 0.2763, 0.2841, 0.1341]], "relaxed_in": "r²SCAN", "starting_structure": "a measured one from the Crystallography Open Database"}, "ground_state": {"method": "r²SCAN", "program": "dft", "energy_above_hull_meV_per_atom": 45, "magnetic_order": "none"}, "notes_on_the_results": {"notes": ["ε∞ is 2.39 and ε₀ is 5.65, and 1/ε∞ − 1/ε₀, as a mean over directions, is 0.242. The longitudinal polar modes that screen most lie between 10 and 124 meV. One mean stands for them only roughly.", "Electrons, at a point near k = (0.37, 0, 0): the conductivity mass is 1.1, and α uses ⟨√m⟩² = 1.2. Summed over the polar modes, α is 6.01, and with a mean phonon of 36 meV the length √(ħ/2mω) is 9.2 Å. The polaron is bound by 244 meV, and its mass is 17. With the band's anisotropy, the coupling is taken to add to the polaron's mass as α = 7.12 would in a round band. By direction and band, the masses run from about 0.57 to 3.8 or more, so one mass stands for them only roughly. The polaron's binding and mass count as no value, since so strongly coupled a carrier may well trap itself and hop, which a large polaron's model doesn't describe. Another valley at the zone-boundary point k = (0.5, 0.5, 0), 0.12 eV further from the gap, is left out.", "Holes, at the zone-boundary point k = (1, 0, −0.5): the conductivity mass is 3.3, and α uses ⟨√m⟩² = 4.8. Summed over the polar modes, α is 11.78, and with a mean phonon of 37 meV the length √(ħ/2mω) is 4.6 Å. The polaron is bound by 645 meV, and its mass is 5100. With the band's anisotropy, the coupling is taken to add to the polaron's mass as α = 17.40 would in a round band. By direction and band, the masses run from about 1.3 to 16 or more, so one mass stands for them only roughly. The polaron's binding and mass count as no value, since so strongly coupled a carrier may well trap itself and hop, which a large polaron's model doesn't describe."]}, "run_times": {"this_property": ["r²SCAN DFPT Γ-point phonons, permittivity and Born charges with their ground state (12 atoms, 60 k-points, further k-points of its own for the field's response): 18 s on 16 vCPUs (AMD EPYC).", "r²SCAN single point with band energies (12 atoms, 60 k-points, bands at 197 k-points): 11 s on 16 vCPUs (AMD EPYC).", "r²SCAN single point with band energies, 4 runs (12 atoms, 60 k-points): from 6 s (bands at 1 k-point) to 23 s (bands at 105 k-points) on 4 vCPUs (AMD EPYC), summing to 44 s.", "Together these used 11 vCPU-minutes."]}}